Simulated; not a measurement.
{"material": "AlAs₀.₂₅P₀.₄₃₇₅Sb₀.₃₁₂₅/Ge on Ge(110)", "family": "junctions between semiconductors of different families", "design": {"substrate": "Ge", "face": "110", "first": "AlAs0.25P0.4375Sb0.3125", "second": "Ge"}, "junction": "AlAs₀.₂₅P₀.₄₃₇₅Sb₀.₃₁₂₅/Ge on Ge(110)", "substrate": "Ge", "face": "110", "method": "VASP. Each layer is strained to the substrate's lattice and relaxed in r²SCAN+rVV10. Its band edges are HSE06's, plus the shift that spin–orbit coupling gives the valence edge in r²SCAN. A superlattice of the two, relaxed in r²SCAN, lines them up. An alloy's conduction edge is the centre of its lowest unfolded valley. Its valence edge comes from the centre of its cell's three top levels, split again by the standard three-band formula, with its parents' calculated splitting under this strain and the cell's own strength of spin–orbit coupling.", "check_against_measurements": {"summary": "Against 14 measured junctions between families, the barrier for holes missed by 0.38 eV on average and by up to 0.75. Ten have germanium or its tin alloy as one side, six of them from one laboratory, and all ten steps came out too large in size. Only two join a III–V to a II–VI, and both came out about 0.2 eV too small. The other two, with silicon and copper chloride, came out 0.6 eV too small, and silicon-rich layers were left out of these rules after that was seen. Ten were measured on (001), where the offset depends on the interface's make-up, and all were calculated on (110). Barriers for electrons missed by 0.34 on average, their changes were no better than predicting none, and the gaps weren't scored.", "properties": {"barrier for holes": {"bar": "missed, with values 0.38 eV off on average against a bar of 0.34, though its error in a change is 0.17 where predicting no change has 0.49", "least_change_taken_as_resolved": "0.65 eV"}}, "failed": {"barrier for electrons": "an error in a change of 0.34 eV, against a bar of 0.17 and 0.33 for predicting no change"}}, "limits": "The atoms are at rest and the interfaces abrupt. Each layer is taken as coherent and uniform, whether or not it could be grown so. This method's gaps are mostly too small, by up to about 0.3 eV in cubic III–V compounds, 0.5 in cubic II–VI ones and 0.9 in ZnO, so it can close a narrow gap that is really open. Real interfaces between families mix and dope each other, which is left out. Against the centre of the top levels in cells of 256 atoms, in r²SCAN without spin–orbit coupling, an alloy's valence edge was mostly within 0.04 eV, but up to 0.12 too low in alloys of very unlike anions, whose highest, partly localised level lay up to 0.18 above it. The small cell also mixes the valleys, so the conduction edge can lie 0.3 eV above the cell's lowest level, and is then uncertain by about 0.1.", "definition": "A barrier is the step in energy that a carrier meets in passing from the first layer into the second, as the mean of the superlattice's two interfaces. For electrons it is the second layer's conduction edge less the first's, and for holes the first layer's valence edge less the second's.", "barriers_eV": {"HSE06": {"electrons": 0.165, "holes": -0.781}, "HSE06 with spin–orbit coupling": {"electrons": 0.165, "holes": -0.779}}, "alignment_as_calculated": "of type II, with electrons in the first layer and holes in the second, whose edges lie 0.55 eV apart (within the method's error of touching), though its smaller barrier is near enough to zero for the method's error to change the type", "first_layer": {"material": "AlAs0.25P0.4375Sb0.3125", "cell": "one special quasirandom structure of 32 atoms", "unstrained_a_by_Vegards_law_A": 5.733, "mean_strain_in_plane_percent": -1.45, "strain_along_growth_axis_percent": 0.84, "mean_tensile_stress_in_plane_GPa": -2.1, "mean_bond_lengths_A": {"Al–As": 2.459, "Al–P": 2.384, "Al–Sb": 2.599}, "band_gap_eV": {"HSE06": 1.428, "HSE06 with spin–orbit coupling": 1.331}, "HSE06_valleys_above_conduction_edge_eV": {"X": [0.13, 0.12, 0.0], "Δ": [0.26, 0.27, 0.12], "L": [1.08, 1.07, 0.8, 0.85], "Γ": [1.25]}, "splitting_of_top_two_valence_bands_from_its_parents_under_this_strain_eV": 0.111, "small_cells_own_highest_level_above_the_valence_edge_eV": 0.098, "structure_before_relaxing": {"cell_A": [[7.99, 0.0, 0.0], [0.0, 11.3, 0.0], [0.0, 0.0, 8.179]], "symbols": ["Al", "P", "Al", "As", "Al", "P", "Al", "Sb", "Al", "Sb", "Al", "As", "Al", "P", "Al", "As", "Al", "As", "Al", "P", "Al", "P", "Al", "P", "Al", "Sb", "Al", "P", "Al", "Sb", "Al", "Sb"], "positions_A": [[0.0, 0.0, 1.022], [0.0, 1.412, 3.067], [1.998, 2.825, 3.067], [1.998, 4.238, 1.022], [0.0, 0.0, 5.112], [0.0, 1.412, 7.157], [1.998, 2.825, 7.157], [1.998, 4.238, 5.112], [0.0, 5.65, 1.022], [0.0, 7.062, 3.067], [1.998, 8.475, 3.067], [1.998, 9.888, 1.022], [0.0, 5.65, 5.112], [0.0, 7.062, 7.157], [1.998, 8.475, 7.157], [1.998, 9.888, 5.112], [3.995, 0.0, 1.022], [3.995, 1.412, 3.067], [5.993, 2.825, 3.067], [5.993, 4.238, 1.022], [3.995, 0.0, 5.112], [3.995, 1.412, 7.157], [5.993, 2.825, 7.157], [5.993, 4.238, 5.112], [3.995, 5.65, 1.022], [3.995, 7.062, 3.067], [5.993, 8.475, 3.067], [5.993, 9.888, 1.022], [3.995, 5.65, 5.112], [3.995, 7.062, 7.157], [5.993, 8.475, 7.157], [5.993, 9.888, 5.112]]}, "structure_after_relaxing": {"cell_A": [[7.99, 0.0, 0.0], [0.0, 11.3, 0.0], [0.0, 0.0, 8.176]], "symbols": ["Al", "P", "Al", "As", "Al", "P", "Al", "Sb", "Al", "Sb", "Al", "As", "Al", "P", "Al", "As", "Al", "As", "Al", "P", "Al", "P", "Al", "P", "Al", "Sb", "Al", "P", "Al", "Sb", "Al", "Sb"], "positions_A": [[-0.047, 0.095, 1.012], [-0.026, 1.408, 3.024], [1.933, 2.71, 2.948], [1.956, 4.122, 0.986], [0.065, 0.222, 5.11], [-0.022, 1.414, 7.188], [1.994, 2.647, 7.258], [1.973, 4.142, 5.13], [-0.04, 5.538, 0.892], [-0.017, 7.032, 3.041], [1.987, 8.676, 3.073], [1.97, 9.988, 0.989], [-0.152, 5.66, 5.273], [-0.022, 7.04, 7.214], [1.847, 8.527, 7.164], [1.958, 9.994, 5.155], [4.046, 0.032, 0.955], [4.019, 1.414, 3.03], [6.06, 2.836, 3.059], [6.032, 4.106, 0.995], [3.909, 0.159, 5.18], [4.021, 1.422, 7.196], [6.003, 2.777, 7.165], [6.052, 4.097, 5.143], [4.033, 5.387, 1.013], [4.006, 7.04, 3.017], [5.996, 8.669, 2.875], [6.024, 10.018, 0.964], [4.18, 5.515, 5.11], [4.003, 7.043, 7.195], [6.133, 8.515, 7.32], [6.01, 9.954, 5.137]]}}, "second_layer": {"material": "Ge", "cell": "four atoms", "unstrained_a_by_Vegards_law_A": 5.65, "mean_strain_in_plane_percent": 0.0, "strain_along_growth_axis_percent": -0.0, "mean_tensile_stress_in_plane_GPa": -0.1, "mean_bond_lengths_A": {"Ge–Ge": 2.447}, "band_gap_eV": {"HSE06": 0.812, "HSE06 with spin–orbit coupling": 0.716}, "HSE06_valleys_above_conduction_edge_eV": {"L": [-0.0, -0.0, 0.0, 0.0], "Γ": [0.09], "Δ": [0.24, 0.24, 0.24], "X": [0.44, 0.44, 0.44]}, "r2SCAN_splitting_of_top_two_valence_bands_eV": 0.0, "structure_before_relaxing": {"cell_A": [[3.995, 0.0, 0.0], [0.0, 5.65, 0.0], [0.0, 0.0, 3.995]], "symbols": ["Ge", "Ge", "Ge", "Ge"], "positions_A": [[0.0, 0.0, 0.999], [0.0, 1.412, 2.996], [1.998, 2.825, 2.996], [1.998, 4.238, 0.999]]}, "structure_after_relaxing": {"cell_A": [[3.995, 0.0, 0.0], [0.0, 5.65, 0.0], [0.0, 0.0, 3.995]], "symbols": ["Ge", "Ge", "Ge", "Ge"], "positions_A": [[0.0, 0.0, 0.999], [0.0, 1.412, 2.996], [1.998, 2.825, 2.996], [1.998, 4.238, 0.999]]}}, "superlattice_before_relaxing": {"cell_A": [[7.99, 0.0, 0.0], [0.0, 11.3, 0.0], [0.0, 0.0, 32.332]], "symbols": ["Al", "P", "Al", "As", "Al", "P", "Al", "Sb", "Al", "Sb", "Al", "As", "Al", "P", "Al", "As", "Al", "As", "Al", "P", "Al", "P", "Al", "P", "Al", "Sb", "Al", "P", "Al", "Sb", "Al", "Sb", "Al", "P", "Al", "As", "Al", "P", "Al", "Sb", "Al", "Sb", "Al", "As", "Al", "P", "Al", "As", "Al", "As", "Al", "P", "Al", "P", "Al", "P", "Al", "Sb", "Al", "P", "Al", "Sb", "Al", "Sb", "Ge", "Ge", "Ge", "Ge", "Ge", "Ge", "Ge", "Ge", "Ge", "Ge", "Ge", "Ge", "Ge", "Ge", "Ge", "Ge", "Ge", "Ge", "Ge", "Ge", "Ge", "Ge", "Ge", "Ge", "Ge", "Ge", "Ge", "Ge", "Ge", "Ge", "Ge", "Ge", "Ge", "Ge", "Ge", "Ge", "Ge", "Ge", "Ge", "Ge", "Ge", "Ge", "Ge", "Ge", "Ge", "Ge", "Ge", "Ge", "Ge", "Ge", "Ge", "Ge", "Ge", "Ge", "Ge", "Ge", "Ge", "Ge", "Ge", "Ge", "Ge", "Ge", "Ge", "Ge"], "positions_A": [[7.943, 0.095, 1.012], [7.964, 1.408, 3.024], [1.933, 2.71, 2.948], [1.956, 4.122, 0.986], [0.065, 0.222, 5.11], [7.968, 1.414, 7.188], [1.994, 2.647, 7.258], [1.973, 4.142, 5.13], [7.951, 5.538, 0.892], [7.973, 7.032, 3.041], [1.987, 8.676, 3.073], [1.97, 9.988, 0.989], [7.838, 5.66, 5.273], [7.968, 7.04, 7.214], [1.847, 8.527, 7.164], [1.958, 9.994, 5.155], [4.046, 0.032, 0.955], [4.019, 1.414, 3.03], [6.06, 2.836, 3.059], [6.032, 4.106, 0.995], [3.909, 0.159, 5.18], [4.021, 1.422, 7.196], [6.003, 2.777, 7.165], [6.052, 4.097, 5.143], [4.033, 5.387, 1.013], [4.006, 7.04, 3.017], [5.996, 8.669, 2.875], [6.024, 10.018, 0.964], [4.18, 5.515, 5.11], [4.003, 7.043, 7.195], [6.133, 8.515, 7.32], [6.01, 9.954, 5.137], [7.943, 0.095, 9.187], [7.964, 1.408, 11.199], [1.933, 2.71, 11.123], [1.956, 4.122, 9.161], [0.065, 0.222, 13.286], [7.968, 1.414, 15.364], [1.994, 2.647, 15.433], [1.973, 4.142, 13.306], [7.951, 5.538, 9.068], [7.973, 7.032, 11.217], [1.987, 8.676, 11.249], [1.97, 9.988, 9.165], [7.838, 5.66, 13.449], [7.968, 7.04, 15.39], [1.847, 8.527, 15.34], [1.958, 9.994, 13.331], [4.046, 0.032, 9.13], [4.019, 1.414, 11.206], [6.06, 2.836, 11.234], [6.032, 4.106, 9.17], [3.909, 0.159, 13.355], [4.021, 1.422, 15.372], [6.003, 2.777, 15.341], [6.052, 4.097, 13.319], [4.033, 5.387, 9.188], [4.006, 7.04, 11.193], [5.996, 8.669, 11.051], [6.024, 10.018, 9.14], [4.18, 5.515, 13.286], [4.003, 7.043, 15.371], [6.133, 8.515, 15.495], [6.01, 9.954, 13.313], [7.99, 0.0, 17.35], [7.99, 1.412, 19.348], [1.998, 2.825, 19.348], [1.998, 4.238, 17.35], [7.99, 0.0, 21.345], [7.99, 1.412, 23.343], [1.998, 2.825, 23.343], [1.998, 4.238, 21.345], [7.99, 0.0, 25.34], [7.99, 1.412, 27.338], [1.998, 2.825, 27.338], [1.998, 4.238, 25.34], [7.99, 0.0, 29.336], [7.99, 1.412, 31.333], [1.998, 2.825, 31.333], [1.998, 4.238, 29.336], [7.99, 5.65, 17.35], [7.99, 7.062, 19.348], [1.998, 8.475, 19.348], [1.998, 9.888, 17.35], [7.99, 5.65, 21.345], [7.99, 7.062, 23.343], [1.998, 8.475, 23.343], [1.998, 9.888, 21.345], [7.99, 5.65, 25.34], [7.99, 7.062, 27.338], [1.998, 8.475, 27.338], [1.998, 9.888, 25.34], [7.99, 5.65, 29.336], [7.99, 7.062, 31.333], [1.998, 8.475, 31.333], [1.998, 9.888, 29.336], [3.995, 0.0, 17.35], [3.995, 1.412, 19.348], [5.993, 2.825, 19.348], [5.993, 4.238, 17.35], [3.995, 0.0, 21.345], [3.995, 1.412, 23.343], [5.993, 2.825, 23.343], [5.993, 4.238, 21.345], [3.995, 0.0, 25.34], [3.995, 1.412, 27.338], [5.993, 2.825, 27.338], [5.993, 4.238, 25.34], [3.995, 0.0, 29.336], [3.995, 1.412, 31.333], [5.993, 2.825, 31.333], [5.993, 4.238, 29.336], [3.995, 5.65, 17.35], [3.995, 7.062, 19.348], [5.993, 8.475, 19.348], [5.993, 9.888, 17.35], [3.995, 5.65, 21.345], [3.995, 7.062, 23.343], [5.993, 8.475, 23.343], [5.993, 9.888, 21.345], [3.995, 5.65, 25.34], [3.995, 7.062, 27.338], [5.993, 8.475, 27.338], [5.993, 9.888, 25.34], [3.995, 5.65, 29.336], [3.995, 7.062, 31.333], [5.993, 8.475, 31.333], [5.993, 9.888, 29.336]]}, "superlattice_after_relaxing": {"cell_A": [[7.99, 0.0, 0.0], [0.0, 11.3, 0.0], [0.0, 0.0, 32.332]], "symbols": ["Al", "P", "Al", "As", "Al", "P", "Al", "Sb", "Al", "Sb", "Al", "As", "Al", "P", "Al", "As", "Al", "As", "Al", "P", "Al", "P", "Al", "P", "Al", "Sb", "Al", "P", "Al", "Sb", "Al", "Sb", "Al", "P", "Al", "As", "Al", "P", "Al", "Sb", "Al", "Sb", "Al", "As", "Al", "P", "Al", "As", "Al", "As", "Al", "P", "Al", "P", "Al", "P", "Al", "Sb", "Al", "P", "Al", "Sb", "Al", "Sb", "Ge", "Ge", "Ge", "Ge", "Ge", "Ge", "Ge", "Ge", "Ge", "Ge", "Ge", "Ge", "Ge", "Ge", "Ge", "Ge", "Ge", "Ge", "Ge", "Ge", "Ge", "Ge", "Ge", "Ge", "Ge", "Ge", "Ge", "Ge", "Ge", "Ge", "Ge", "Ge", "Ge", "Ge", "Ge", "Ge", "Ge", "Ge", "Ge", "Ge", "Ge", "Ge", "Ge", "Ge", "Ge", "Ge", "Ge", "Ge", "Ge", "Ge", "Ge", "Ge", "Ge", "Ge", "Ge", "Ge", "Ge", "Ge", "Ge", "Ge", "Ge", "Ge", "Ge", "Ge"], "positions_A": [[7.943, 0.0, 1.066], [7.966, 1.342, 3.049], [1.945, 2.636, 2.901], [1.993, 4.111, 0.948], [0.067, 0.157, 5.128], [7.967, 1.343, 7.198], [1.995, 2.575, 7.238], [1.967, 4.063, 5.098], [7.942, 5.471, 0.927], [7.972, 6.946, 3.086], [1.991, 8.573, 3.121], [1.993, 9.912, 1.067], [7.835, 5.577, 5.304], [7.968, 6.963, 7.231], [1.845, 8.444, 7.159], [1.954, 9.924, 5.173], [4.044, -0.024, 1.042], [4.019, 1.345, 3.096], [6.05, 2.764, 3.077], [6.0, 4.096, 1.046], [3.91, 0.077, 5.216], [4.02, 1.349, 7.214], [6.001, 2.699, 7.166], [6.053, 4.019, 5.155], [4.046, 5.454, 0.891], [4.009, 6.956, 3.009], [5.997, 8.574, 2.849], [6.0, 9.925, 0.933], [4.18, 5.426, 5.1], [4.002, 6.963, 7.182], [6.132, 8.436, 7.291], [6.015, 9.881, 5.107], [7.943, 0.006, 9.178], [7.962, 1.33, 11.174], [1.935, 2.62, 11.09], [1.959, 4.054, 9.143], [0.073, 0.165, 13.27], [7.988, 1.385, 15.349], [1.998, 2.654, 15.487], [1.971, 4.034, 13.28], [7.951, 5.466, 9.081], [7.97, 6.956, 11.234], [1.986, 8.595, 11.216], [1.971, 9.905, 9.144], [7.842, 5.542, 13.444], [7.988, 6.962, 15.352], [1.833, 8.483, 15.256], [1.957, 9.937, 13.263], [4.046, -0.055, 9.13], [4.022, 1.335, 11.188], [6.059, 2.752, 11.183], [6.03, 4.043, 9.15], [3.902, 0.093, 13.341], [3.999, 1.38, 15.353], [5.996, 2.733, 15.288], [6.054, 3.997, 13.249], [4.032, 5.324, 9.193], [4.009, 6.962, 11.218], [5.996, 8.595, 11.034], [6.023, 9.931, 9.116], [4.177, 5.395, 13.295], [3.992, 6.998, 15.337], [6.154, 8.424, 15.435], [6.013, 9.902, 13.285], [7.985, 0.078, 17.356], [7.991, 1.505, 19.352], [1.987, 2.909, 19.402], [1.979, 4.226, 17.369], [7.986, 0.066, 21.335], [7.988, 1.495, 23.331], [1.995, 2.908, 23.361], [2.002, 4.328, 21.38], [7.989, 0.096, 25.343], [7.993, 1.494, 27.355], [1.996, 2.915, 27.356], [1.995, 4.315, 25.355], [7.985, 0.076, 29.354], [7.982, 1.427, 31.385], [1.997, 2.8, 31.232], [2.0, 4.348, 29.339], [7.994, 5.679, 17.366], [7.99, 7.164, 19.322], [1.997, 8.584, 19.315], [1.966, 9.929, 17.254], [7.991, 5.737, 21.322], [7.988, 7.147, 23.329], [1.998, 8.562, 23.354], [2.001, 9.965, 21.34], [7.991, 5.731, 25.328], [7.993, 7.148, 27.321], [1.998, 8.565, 27.362], [1.996, 9.981, 25.356], [7.99, 5.768, 29.333], [7.975, 7.083, 31.396], [1.998, 8.485, 31.365], [2.0, 9.963, 29.387], [4.0, 0.019, 17.31], [3.992, 1.496, 19.298], [6.001, 2.911, 19.335], [6.006, 4.232, 17.275], [3.996, 0.084, 21.313], [3.995, 1.498, 23.322], [5.993, 2.913, 23.347], [5.986, 4.325, 21.341], [3.996, 0.094, 25.333], [3.992, 1.495, 27.344], [5.994, 2.91, 27.383], [5.994, 4.314, 25.363], [4.001, 0.082, 29.345], [4.006, 1.428, 31.381], [5.996, 2.85, 31.338], [5.992, 4.351, 29.38], [3.988, 5.585, 17.51], [3.992, 7.155, 19.372], [5.99, 8.576, 19.366], [6.023, 9.938, 17.341], [3.993, 5.749, 21.369], [3.996, 7.149, 23.363], [5.991, 8.562, 23.371], [5.986, 9.962, 21.371], [3.993, 5.726, 25.343], [3.993, 7.15, 27.32], [5.993, 8.554, 27.348], [5.994, 9.981, 25.361], [3.997, 5.773, 29.324], [4.014, 7.08, 31.382], [5.995, 8.531, 31.329], [5.991, 9.967, 29.344]]}, "run_times": ["r²SCAN+rVV10 relaxation of a strained layer in VASP, 2 runs (4 to 32 atoms): 65 to 1,517 s each on 16 vCPUs (AMD EPYC, Intel Xeon).", "r²SCAN and HSE06 levels of a strained layer in VASP, 2 runs (4 to 32 atoms): 246 to 771 s each on 16 vCPUs (AMD EPYC, Intel Xeon).", "r²SCAN levels of a strained layer, without and with spin–orbit coupling, in VASP, 2 runs (4 to 32 atoms): 62 to 497 s each on 16 vCPUs (AMD EPYC, Intel Xeon).", "r²SCAN relaxation of the superlattice in VASP (128 atoms): 1,823 s on 60 vCPUs (AMD EPYC)."]}